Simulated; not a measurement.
{"formula": "TaAl3", "space_group": "I4/mmm", "property": "plasma frequency and Fermi velocity", "method": {"name": "r²SCAN", "program": "The DFT code and BoltzTraP2 26.3.1", "known_error": "In our tests on 28 metals, its plasma frequencies missed the measured ones by 13% in the median and were mostly too high, most of all in the magnets Fe and FeSn, at 1.7 and 2.6 times the measured."}, "notes": ["BoltzTraP2 interpolated the bands from 1881 irreducible k-points. The sums over the Fermi surface are at 300 K, without spin–orbit coupling. The plasma frequency is Drude's, unscreened. All electrons are taken to have one mean free path λ, which isn't calculated. Correlations that make electrons heavier are left out."], "caution": "Some of these results are doubtful; see the notes after them.", "values": {"plasma_frequency_eV": 1.88, "rms_fermi_velocity_1e5_m_per_s": 3.41, "resistivity_times_mean_free_path_1e-16_ohm_m2": 58.5, "lowest_plasma_frequency_eV": 1.86, "highest_plasma_frequency_eV": 1.92, "resistivity_times_mean_free_path_along_best_axis_1e-16_ohm_m2": 50.8, "resistivity_times_mean_free_path_along_worst_axis_1e-16_ohm_m2": 63.3}, "structure": {"cell": {"a": 3.836, "c": 8.504}, "sites": [["Ta", "2a", 0, 0, 0], ["Al", "2b", 0, 0, 0.5], ["Al", "4d", 0, 0.5, 0.25]], "relaxed_in": "r²SCAN", "starting_structure": "a measured one from the Crystallography Open Database"}, "ground_state": {"method": "r²SCAN", "program": "dft", "energy_above_hull_meV_per_atom": 0, "magnetic_order": "none"}, "notes_on_the_results": {"notes": ["The plasma frequency is 1.86 eV in the ab plane and 1.92 along c, with a root mean square of 1.88.", "The resistivity times λ is 63.3 × 10⁻¹⁶ Ω m² in the ab plane and 50.8 along c, with a harmonic mean of 58.5.", "These figures aren't quite converged: between the two densest k-meshes that were used, the lowest, the middle and the highest plasma frequency differ by 0.07, 0.07 and 0.14 eV, and their root mean square by 5%.", "A check of the slopes at some points suggests that the interpolation makes the plasma frequency about 4% too low."]}, "run_times": {"this_property": ["r²SCAN single point with band energies, 6 runs (4 atoms, 800 k-points): from 3 s (bands at 278 k-points) to 9 s (bands at 725 k-points) on 4 vCPUs, summing to 38 s.", "r²SCAN single point with band energies (4 atoms, 800 k-points, bands at 1,881 k-points): 11 s on 16 vCPUs (Intel Xeon).", "BoltzTraP2, band interpolation and Boltzmann transport, 4 runs (4 atoms): from 4 s (3 bands, 114 irreducible k-points) to 26 s (4 bands, 1,881 irreducible k-points) on 4 vCPUs (Intel Xeon), summing to 42 s.", "Together these used 8.3 vCPU-minutes."]}}